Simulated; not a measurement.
{"formula": "C16H14F3N5O", "space_group": "P2_1", "property": "effective masses", "method": {"name": "r²SCAN+rVV10 without spin–orbit coupling or phonons, as the bare bands' conductivity masses, averaged over each edge's carriers at 300 K", "program": "The DFT code and BoltzTraP2 26.3.1"}, "notes": ["A carrier's mass is the harmonic mean over directions.", "The distance to the next band is the least at one k-point, among the states within 0.1 eV of the edge.", "A density-of-states mass gives the effective density of states at 300 K, and can lie under the conductivity mass where a band isn't parabolic.", "Values are capped at 50 mₑ. A heavier mass is only rough, and the interpolation's noise can make it far too light.", "Coordinates of k are in the reciprocal axes of the conventional cell.", "The remaining notes are on the crystal's structure and ground state.", "In a crystal of molecules, the gap in r²SCAN+rVV10 was typically 35 to 45% narrower than by G₀W₀ in our tests."], "values": {"electron_mass_mₑ": 48, "electron_masses_by_direction_mₑ": {"along b": 28, "along a": 47, "normal to the ab plane": "over 50"}, "electron_density_of_states_mass_mₑ": 22, "effective_density_of_conduction_states_at_300_K_per_cm3": 2.5e+21, "conduction_bottom_at": "near k = (0.18, 0.33, −0.44)", "distance_to_the_next_conduction_band_eV": 0.0, "hole_mass_mₑ": 32, "hole_masses_by_direction_mₑ": {"along b": 14, "along a": "over 50", "normal to the ab plane": "over 50"}, "hole_density_of_states_mass_mₑ": 12, "effective_density_of_valence_states_at_300_K_per_cm3": 1.1e+21, "valence_top_at": "zone-boundary point k = (0.5, 0, −0.5)", "distance_to_the_next_valence_band_eV": 0.0}, "structure": {"cell": {"a": 7.117, "b": 8.245, "c": 12.887, "beta": 101.24}, "sites": [["C", "2a", 0.0373, 0, 0.4941], ["C", "2a", 0.0896, 0.2028, 0.9127], ["C", "2a", 0.1036, 0.0544, 0.8647], ["C", "2a", 0.1375, 0.5866, 0.6861], ["C", "2a", 0.1612, 0.3358, 0.8677], ["C", "2a", 0.1817, 0.037, 0.7756], ["C", "2a", 0.2346, 0.8441, 0.4435], ["C", "2a", 0.246, 0.3268, 0.7794], ["C", "2a", 0.2536, 0.174, 0.7345], ["C", "2a", 0.3123, 0.4753, 0.7267], ["C", "2a", 0.332, 0.4848, 0.2493], ["C", "2a", 0.3427, 0.319, 0.3901], ["C", "2a", 0.366, 0.9655, 0.1431], ["C", "2a", 0.4075, 0.3612, 0.1977], ["C", "2a", 0.4659, 0.5734, 0.8047], ["C", "2a", 0.4549, 0.2138, 0.2484], ["H", "2a", 0.0238, 0.2156, 0.9811], ["H", "2a", 0.0483, 0.5683, 0.4606], ["H", "2a", 0.0735, 0.6289, 0.7516], ["H", "2a", 0.185, 0.9205, 0.7377], ["H", "2a", 0.1828, 0.6907, 0.6446], ["H", "2a", 0.3147, 0.1628, 0.6644], ["H", "2a", 0.2596, 0.0375, 0.0903], ["H", "2a", 0.2986, 0.602, 0.2117], ["H", "2a", 0.3478, 0.7572, 0.4437], ["H", "2a", 0.3158, 0.3006, 0.4693], ["H", "2a", 0.2967, 0.9113, 0.2032], ["H", "2a", 0.3974, 0.6232, 0.8665], ["H", "2a", 0.4163, 0.8703, 0.0963], ["H", "2a", 0.4675, 0.5082, 0.6211], ["O", "2a", 0.3866, 0.4195, 0.6393], ["N", "2a", -0.0088, 0.5029, 0.612], ["N", "2a", 0.1345, 0.902, 0.3542], ["N", "2a", 0.1811, 0.9011, 0.5324], ["N", "2a", 0.2975, 0.4634, 0.3464], ["N", "2a", 0.4198, 0.196, 0.3463], ["F", "2a", 0.0353, 0.9212, 0.9062], ["F", "2a", 0.1432, 0.4822, 0.9122], ["F", "2a", 0.4369, 0.3847, 0.0992]], "relaxed_in": "r²SCAN+rVV10", "starting_structure": "a measured one from the Crystallography Open Database"}, "ground_state": {"method": "r²SCAN+rVV10", "program": "dft", "energy_above_hull_meV_per_atom": 327, "magnetic_order": "none"}, "notes_on_the_results": {"notes": ["The conduction band comes within 0.02 eV of its bottom at a point near k = (0.12, 0.33, −0.13) too.", "Electrons, whose edge lies at a point near k = (0.18, 0.33, −0.44): 27.8 mₑ along b, 46.7 along a and 220 normal to the ab plane, with a harmonic mean of 48.5. Their band comes within 0.02 eV of that edge at a point near k = (0.12, 0.33, −0.13). Their density-of-states mass, with all bands and valleys, is 21.8 mₑ. At the edge's own wavevector, the next band lies 0.03 eV higher. Among the states within 0.1 eV of the edge, that vertical distance falls to zero.", "Holes, whose edge lies at the zone-boundary point k = (0.5, 0, −0.5): 14.2 mₑ along b, 50 along a and 220 normal to the ab plane, with a harmonic mean of 31.5. Their density-of-states mass, with all bands and valleys, is 12.2 mₑ. At the edge's own wavevector, the next band lies 0.04 eV lower. Among the states within 0.1 eV of the edge, that vertical distance falls to zero.", "The remaining notes are on the crystal's structure and ground state.", "Its volume ends 8% smaller than in the measured structure from which it began. The calculation leaves out thermal and zero-point expansion."], "on_the_method": {"known_error": "We have no test on crystals of molecules or on bands as narrow as its electrons' and holes', whose masses depend strongly on the functional, and whose real carriers often hop as small polarons."}}, "run_times": {"this_property": ["r²SCAN+rVV10 single point with band energies, 5 runs (78 atoms, 18 k-points): from 25 s (bands at 1 k-point) to 6.0 min (bands at 320 k-points) on 16 vCPUs (Intel Xeon), summing to 14 min.", "BoltzTraP2, band interpolation and Boltzmann transport (78 atoms, 7 bands, 80 irreducible k-points): 3 s on 4 vCPUs (AMD EPYC).", "Together these used 3.7 vCPU-hours."]}}